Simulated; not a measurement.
{"formula": "SnGe2Se3", "space_group": "P3m1", "property": "Bader charges", "method": {"name": "r²SCAN+rVV10, with Bader's analysis of the density", "program": "our DFT code", "known_error": "In our tests on over 100 crystals, our DFT code's and VASP's mean charges of an element differed by 0.01 e in the median, and by about 0.3 e at most, in perchlorates, where our DFT code's match a calculation with all the electrons."}, "notes": ["Sites are numbered by element in the order of the structure's list, and are given only where an element's atoms differ by 0.05 e or more.", "A Bader charge is not an oxidation state: in a salt it's usually smaller, and in an alloy it also counts how the atoms share the space.", "Our own script averages the atoms' charges, and gives any maximum of the density on a bond between two like atoms of a non-metal or metalloid to those atoms.", "The values leave out spin–orbit coupling."], "caution": "The crystal's structure or ground state is in some doubt; see the notes after the results.", "values": {"mean_charges_e": {"Sn": 0.88, "Ge": 0.69, "Se": -0.75}, "charges_of_unlike_sites_e": {"Se1": -0.69, "Se2": -0.82, "Se3": -0.75}, "mean_basin_volumes_Å3": {"Sn": 23.8, "Ge": 19.0, "Se": 28.0}}, "structure": {"cell": {"a": 4.005, "c": 10.487}, "sites": [["Sn", "1a", 0, 0, 0], ["Ge", "1b", "1/3", "2/3", 0.3425], ["Ge", "1c", "2/3", "1/3", 0.659], ["Se", "1a", 0, 0, 0.5326], ["Se", "1b", "1/3", "2/3", 0.8497], ["Se", "1c", "2/3", "1/3", 0.2155]], "relaxed_in": "r²SCAN+rVV10", "starting_structure": "a calculated one from the Open Quantum Materials Database"}, "ground_state": {"method": "r²SCAN+rVV10", "program": "our DFT code", "energy_above_hull_meV_per_atom": 63, "magnetic_order": "none"}, "notes_on_the_results": {"notes": ["The remaining notes are on the crystal's structure and ground state.", "In r²SCAN+rVV10, a gap as narrow as this crystal's is often half the real one, or less."]}, "run_times": {"this_property": ["Our DFT code, r²SCAN+rVV10 single point with Bader charges (6 atoms, 243 k-points): 28 s on 4 vCPUs (AMD EPYC)."]}}